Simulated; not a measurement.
{"formula": "NbRu4Sn3", "space_group": "I4/mmm", "property": "plasma frequency and Fermi velocity", "method": {"name": "r²SCAN", "program": "The DFT code and BoltzTraP2 26.3.1", "known_error": "In our tests on 28 metals, its plasma frequencies missed the measured ones by 13% in the median and were mostly too high, most of all in the magnets Fe and FeSn, at 1.7 and 2.6 times the measured."}, "notes": ["BoltzTraP2 interpolated the bands from 711 irreducible k-points. The sums over the Fermi surface are at 300 K, without spin–orbit coupling, averaged over magnetic domains. The plasma frequency is Drude's, unscreened. All electrons are taken to have one mean free path λ, which isn't calculated. Correlations that make electrons heavier are left out.", "These are the figures of the magnetic order that is given, and can change much with that order."], "caution": "The crystal's structure or ground state is in some doubt; see the notes after the results.", "structure": {"cell": {"a": 4.559, "c": 12.542}, "sites": [["Nb", "2a", 0, 0, 0], ["Ru", "8g", 0, 0.5, 0.1233], ["Sn", "2b", 0, 0, 0.5], ["Sn", "4e", 0, 0, 0.2474]], "relaxed_in": "r²SCAN", "starting_structure": "a calculated one from the Alexandria database"}, "values": {"plasma_frequency_eV": 3.12, "rms_fermi_velocity_1e5_m_per_s": 4.53, "resistivity_times_mean_free_path_1e-16_ohm_m2": 25.0, "lowest_plasma_frequency_eV": 2.14, "highest_plasma_frequency_eV": 3.5, "resistivity_times_mean_free_path_along_best_axis_1e-16_ohm_m2": 19.5, "resistivity_times_mean_free_path_along_worst_axis_1e-16_ohm_m2": 58.6, "spin_polarisation_of_current_percent": 44}, "ground_state": {"method": "r²SCAN", "program": "dft", "energy_above_hull_meV_per_atom": 58, "magnetic_order": "ferromagnetic", "kind_of_order_is_decided_in_this_method": false}, "notes_on_the_results": {"notes": ["The plasma frequency is 3.50 eV in the ab plane and 2.14 along c, with a root mean square of 3.12.", "The resistivity times λ is 19.5 × 10⁻¹⁶ Ω m² in the ab plane and 58.6 along c, with a harmonic mean of 25.0.", "The mean plasma frequency is 2.64 eV for the majority spin and 1.65 eV for the minority spin, which add in squares. In these sums the two spins have 0.26 and 0.03 states per eV and atom, with root-mean-square velocities of 4.07 and 7.20 × 10⁵ m/s. With one relaxation time, the current's spin polarisation is 44%, in favour of the majority spin.", "The remaining notes are on the crystal's structure and ground state.", "The magnetic order is undecided, since the lowest states are too close to rank with confidence. DFT often gives a metal weak moments that the real one lacks, so this one's may not be real.", "A distortion to a lower symmetry strains the crystal by up to 2.6%, which is averaged out in the structure that is given."]}, "run_times": {"this_property": ["r²SCAN single point with band energies, 5 runs (8 atoms, 720 k-points, spin-polarised): from 18 s (bands at 110 k-points) to 72 s (bands at 711 k-points) on 16 vCPUs, summing to 2.6 min.", "BoltzTraP2, band interpolation and Boltzmann transport, 3 runs (8 atoms, 11 bands): from 7 s (110 irreducible k-points) to 14 s (296 irreducible k-points) on 4 vCPUs (Intel Xeon), summing to 31 s.", "Together these used 44 vCPU-minutes."]}}